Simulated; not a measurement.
{"formula": "Ni13Pd2", "space_group": "P-1", "property": "magnetic moments under pressure", "method": {"name": "r²SCAN, from cells of slightly less and more volume with the shape and atoms relaxed, at 0 K", "program": "dft", "known_error": "In our tests of r²SCAN on three strongly magnetic metals, the net moment's fall with pressure was within 12% of the measured one in two of them, but three times too small in YFe₂, and in 29 crystals whose d ln m/d ln V was 1 or more, another meta-GGA found no magnetic order in half, and typically differed by a factor of two in the rest."}, "notes": ["The remaining notes are on the crystal's structure and ground state.", "r²SCAN can give a metal moments that are too large, or that the real one lacks, and can choose the wrong order."], "values": {"log_moment_slope_with_log_volume": 0.66, "hydrostatic_bulk_modulus_GPa": 200}, "structure": {"cell": {"a": 6.049, "b": 6.072, "c": 6.079, "alpha": 116.64, "beta": 117.03, "gamma": 91.41}, "sites": [["Ni", "1a", 0, 0, 0], ["Ni", "2i", 0.0694, 0.7129, 0.1963], ["Ni", "2i", 0.1174, 0.1511, 0.491], ["Ni", "2i", 0.2749, 0.4239, 0.3622], ["Ni", "2i", 0.3195, 0.1424, 0.9317], ["Ni", "2i", 0.4523, 0.605, 0.1903], ["Ni", "2i", 0.4894, 0.0771, 0.3471], ["Pd", "2i", 0.199, 0.6594, 0.7779]], "relaxed_in": "r²SCAN", "starting_structure": "a calculated one from the Alexandria database"}, "ground_state": {"method": "r²SCAN", "program": "dft", "energy_above_hull_meV_per_atom": 108, "magnetic_order": "ferromagnetic"}, "notes_on_the_results": {"notes": ["With 2% less and more volume (steps of 0.02 in ln V), and the shape and atoms relaxed, in the same magnetic order, the pressure changes by +4.22 and −3.80 GPa, which is a bulk modulus of 200 GPa. Each 1% of volume changes a by 0.33%, b by 0.36% and c by 0.32%, and the angles too.", "The integral of the spin density's size, which is 0.82 μB per atom, changes by −1.32% when squeezed and by +1.30% when stretched, so d ln m/d ln V is 0.66. The net moment changes by −0.106 and +0.104 μB per formula unit."]}, "run_times": {"this_property": ["r²SCAN relaxation in a fixed cell, 9 runs (15 atoms, 8×8×8 k-mesh, spin-polarised): from 1.8 min (3 steps) to 7.6 min (4 steps) on 16 vCPUs, summing to 41 min."]}}